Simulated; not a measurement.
{"formula": "Ba3U2O7", "space_group": "C2", "property": "magnetic ground state among collinear orders", "method": {"name": "r²SCAN+U (U = 1 eV on uranium)", "program": "dft", "known_error": "On oxides and halides of Ce and uranium we have tested it on only two measured magnets, which are too few to give its error."}, "notes": ["The moments are spins alone, and a site's is that within a sphere whose radius is about 0.4 of its atom's shortest bond.", "A label such as O1 counts that element's sites, in the structure's order.", "The values with spin–orbit coupling rest on a further run, with no atom moved and the spins started along c. All the others leave it out. A small change in an actinide's spin doesn't show that the coupling matters little.", "The moments on uranium are the spins alone, without the orbital moment, which opposes the spin and is usually as large or larger. The real moments on uranium, and their order, may be quite different, or they may vanish.", "In our tests on UO₂, CeO₂ and CeF₃, the gap in r²SCAN+U was about 1 to 3 eV too narrow (against the measured gaps in Chen and Kaltsoyannis, J. Phys. Chem. C 126, 11426, 2022; Lukens et al., Chemical Science, 2023; and Itoh et al., Journal of Luminescence, 2009).", "With spin–orbit coupling a gap in r²SCAN+U is usually too narrow, so it needn't be nearer the real one than the gap without."], "caution": "Some of these results are doubtful; see the notes after them.", "structure": {"cell": {"a": 22.712, "b": 4.489, "c": 4.484, "beta": 101.13}, "sites": [["Ba", "2a", 0, 0, 0], ["Ba", "4c", 0.187, 0.9376, 0.1707], ["U", "4c", 0.1005, 0.4501, 0.6002], ["O", "2b", 0, 0.407, 0.5], ["O", "4c", 0.0975, 0.4316, 0.0992], ["O", "4c", 0.0998, 0.9491, 0.6071], ["O", "4c", 0.2002, 0.4727, 0.7297]], "relaxed_in": "r²SCAN+U (U = 1 eV on uranium)", "starting_structure": "a calculated one from the Alexandria database"}, "values": {"magnetic_order": "ferromagnetic", "kind_of_order_is_decided_in_this_method": false, "net_moment_μB_per_formula_unit": 4.0, "magnetisation_T": 0.21, "site_moments_μB": {"U": 1.64, "O1": -0.04}, "with_spin_orbit": {"sizes_of_spin_moments_μB": {"U": 1.54}, "net_spin_moment_μB_per_formula_unit": 3.79}, "without_it_on_the_same_k_points": {"sizes_of_spin_moments_μB": {"U": 1.64}, "net_spin_moment_μB_per_formula_unit": 4.0}, "list_of_orders": [{"order": "spins opposed in none of the U–U pairs at 4.48 Å and all at 7.37 Å", "energy_meV_per_magnetic_atom": -0.1}, {"order": "parallel spins", "energy_meV_per_magnetic_atom": 0}, {"order": "spins opposed in 1/5 of the U–U pairs at 4.48 Å and none at 7.37 Å", "energy_meV_per_magnetic_atom": 0.0}, {"order": "spins opposed in 1/5 of the U–U pairs at 4.48 Å and all at 7.37 Å", "energy_meV_per_magnetic_atom": 0.2}, {"order": "spins opposed in all of the U–U pairs at 4.48 Å and half at 7.37 Å", "energy_meV_per_magnetic_atom": 4.4}]}, "ground_state": {"method": "r²SCAN+U", "program": "dft", "energy_above_hull_meV_per_atom": 42}, "notes_on_the_results": {"notes": ["By their coarse meshes of k-points, the list's energies can be several meV off.", "The crystal's relaxation began in space group I4/mmm with 12 atoms in the primitive cell, and didn't keep that symmetry.", "The magnetic order is undecided, since the lowest states are too close to rank with confidence. One of them has opposed spins and no net moment, and the values are for another. The pairs that O bridges at over 140° are U–O–U at 4.48 Å (170 to 178°).", "This is the lowest state found from 14 collinear starts. The list's distances and energies, per U, are from rougher runs with fewer k-points, on the structure relaxed from parallel spins. With the full k-points, and relaxed only where that promised a gain, the best other state lies 0.1 meV per U higher. In the rougher runs, an opposed order at +3.5 meV per U has a gap in r²SCAN+U that is 0.26 eV wider than parallel spins'. The list leaves out further states, from +2.4 up.", "The electrons with a U may settle in several states, and this is the lowest that a search found in this cell. The orbitals with a U have less symmetry than the starting structure, and the atoms were free to follow. An order of f orbitals can distort a crystal far more here than it really does."]}}